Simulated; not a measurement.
{"material": "amorphous SiO₂/largely crystalline HfO₂ with an oxide layer of 75% P and 25% Ga", "family": "dipole layers between amorphous silica and largely crystalline hafnia", "design": {"dopant": "P", "codopant": "Ga", "share": 25}, "added_cations_1e14_per_cm2": {"Ga": 1.81, "P": 5.44}, "method": "Learned potentials made this structure. NEP89 quenched the two films, and PET-MAD relaxed them, and then, with every mass set to 25 u, melted the middle of the stack at 5000 K, held it at 3200 K for 4.5 ps, cooled it to 1400 K in 9 ps and then to 100 K, and relaxed it. r²SCAN at 500 eV (PAW, Γ point, dipole correction) then relaxed it for up to 12 steps, towards 0.12 eV/Å. Atoms tagged 0 stayed where the potentials put them, and those tagged 2 moved as one body. The undoped stacks' and crystalline oxides' values were calculated beforehand in the DFT code, with the same PAW files. A threshold shift is the vacuum step of a blank, which is the same stack with a layer of HfO₂, less this stack's. In trials with P alone, no chain of bonds joined the silica to the hafnia in 3 of 16 cells. The shift of such a cell is that of two separate faces with the oxide between them, and not of a bonded gate stack.", "check_against_measurements": "This method missed its check: for six elements, differences between mean shifts were 0.32 V off, where 0.25 was allowed and predicting no change gives 0.44. That supports a large change's direction, and not its size. The other quantities are unchecked. No measured shift was compared for Ga. No measured shift was compared for P.", "limits": "There is no silicon channel, gate metal or fixed charge, and the layer was put at the interface by hand. The potentials have no explicit long-range electrostatics. PET-MAD's energies favour large dipoles more than r²SCAN's do, so it probably exaggerates differences between layers. The slab's free faces can set its gap. The melt's height is fixed by an assumed volume for each oxide, which the added thickness mostly repeats.", "note": "This is one small glass. Its step scatters from glass to glass by 0.6 to 1.2 V, depending on the layer, so only the mean of many is a prediction. A state's shares are as the DFT code divides it among the atoms, and another division would give other shares.", "zero_of_the_shifts": "The blank only adds HfO₂ to HfO₂, which should shift nothing, yet its vacuum step lies 0.26 ± 0.05 V from that of the stack with no layer, for an unknown cause. So the zero of these shifts is unsure by about that much, and those from the blank were mostly more negative than the measured ones.", "threshold_shift_of_all_cells_V": {"mean": -0.287, "standard_error": 0.1, "cells": 124, "mean_from_the_stack_with_no_layer": -0.021}, "r2SCAN": {"vacuum_step_hafnia_less_silica_eV": -1.397, "slab_gap_eV": 4.263, "highest_filled_state_shares": {"O": 0.96, "Si": 0.0, "Hf": 0.04, "P": 0.0, "Ga": 0.0}, "lowest_empty_state_shares": {"O": 0.38, "Si": 0.0, "Hf": 0.62, "P": 0.0, "Ga": 0.0}, "threshold_shift_V": -0.425, "largest_force_left_eV_per_angstrom": 0.102, "dopants": {"Ga": {"effective_coordination_number": 3.97, "oxygen_bond_angstrom": 1.846, "share_of_its_oxygens_on_Si": 0.25, "share_of_its_oxygens_on_Hf": 0.25}, "P": {"effective_coordination_number": 3.9, "oxygen_bond_angstrom": 1.534, "share_of_its_oxygens_on_Si": 0.26, "share_of_its_oxygens_on_Hf": 0.39}}, "Si_O_Si_bridges": 43, "oxygens_on_one_Si": 10, "O_O_bonds": 0}, "structure_from_the_learned_potentials": {"cell_angstrom": [10.5, 10.5, 30.0], "elements": "O O Si O O O O O O Si Si Si Si O O Si O Si O O O Si Si O O Si O O Si O O O O Si O Si Si O O Si O O O O O O O O Si O O O Si O O O O Si Si Si Si O Si Si O O O O O Si O O Hf O O Hf O Hf Hf O O O Hf Hf O O Hf O Hf O Hf O O O Hf O Hf O O O O O Hf O O O O O O O O O O O O O O O O Hf O O Hf Hf O O O Hf O O Hf Hf O O O Hf O O Hf Hf O Hf Hf Hf O O P O O O O P O O P O P O P O O O O O O O Ga O Ga P", "tags": "11001001010010001110111011101010100111100110100101100101011000010011101021212121212121112222221211111221222211121111211111121122221122221221212211111111111111111111111111", "positions_angstrom": [[0.555, 3.296, 12.926], [4.7, 8.309, 10.043], [0.344, 5.976, 6.309], [9.718, 9.804, 5.498], [4.796, 2.726, 11.062], [4.152, 6.838, 7.996], [7.251, 0.693, 5.382], [1.987, 5.777, 9.851], [0.529, 8.757, 7.617], [7.04, 0.214, 11.491], [0.458, 9.596, 8.989], [3.5, 6.407, 6.569], [5.1, 7.341, 11.296], [6.832, 5.11, 6.859], [0.654, 3.058, 8.041], [5.507, 4.121, 6.728], [6.821, 10.468, 9.882], [8.913, 1.185, 16.687], [6.387, 6.371, 11.161], [6.113, 8.684, 8.002], [1.459, 2.392, 10.51], [5.35, 3.626, 9.805], [9.343, 8.63, 11.357], [4.323, 5.068, 6.112], [0.268, 8.682, 12.171], [1.498, 9.681, 11.741], [4.614, 3.845, 13.622], [5.189, 3.599, 8.236], [0.396, 2.116, 9.328], [5.562, 2.706, 5.856], [8.884, 7.076, 11.35], [8.28, 10.356, 7.586], [7.658, 1.714, 11.767], [6.818, 10.139, 8.269], [4.544, 0.043, 5.466], [1.358, 2.142, 12.134], [3.881, 3.181, 12.313], [5.613, 0.164, 12.371], [0.838, 0.61, 12.214], [5.759, 1.071, 6.019], [3.595, 9.379, 7.616], [2.676, 5.383, 14.154], [7.954, 5.74, 9.212], [9.48, 6.137, 7.239], [2.886, 2.019, 12.761], [8.721, 3.647, 7.59], [3.735, 7.748, 5.607], [1.66, 9.45, 10.124], [0.486, 8.895, 5.982], [9.437, 2.404, 10.015], [8.133, 9.576, 11.948], [1.92, 6.02, 6.787], [4.563, 8.34, 8.42], [8.384, 4.466, 11.502], [1.916, 9.595, 5.538], [4.474, 5.004, 10.025], [0.292, 7.362, 5.413], [4.528, 9.57, 12.973], [7.919, 5.903, 10.82], [8.717, 0.44, 6.114], [3.476, 9.358, 5.988], [0.119, 4.393, 5.831], [10.071, 3.192, 6.825], [8.159, 2.964, 10.844], [9.642, 1.796, 6.112], [0.574, 0.648, 8.613], [3.001, 9.576, 12.388], [7.754, 2.292, 17.186], [6.92, 3.335, 9.875], [8.234, 5.179, 7.727], [7.296, 10.15, 18.557], [5.866, 0.78, 7.616], [6.705, 5.792, 23.091], [10.439, 6.576, 16.959], [4.956, 6.906, 22.8], [7.688, 8.87, 16.918], [6.704, 4.419, 24.563], [5.145, 4.836, 20.497], [1.458, 3.129, 24.191], [6.204, 3.274, 20.063], [3.207, 4.42, 24.562], [6.617, 8.309, 20.697], [8.456, 8.379, 24.187], [3.131, 1.353, 18.256], [1.459, 9.634, 22.604], [10.026, 8.271, 20.578], [8.497, 4.083, 20.529], [10.167, 5.624, 20.851], [3.205, 5.792, 23.089], [3.206, 9.669, 24.563], [10.206, 0.546, 23.087], [10.206, 4.422, 24.564], [3.206, 1.979, 24.618], [6.706, 7.229, 24.616], [1.282, 9.475, 20.485], [1.458, 4.383, 22.607], [10.16, 6.802, 19.082], [8.575, 7.999, 18.525], [5.724, 8.788, 16.538], [10.496, 3.201, 17.839], [1.382, 8.125, 18.915], [8.454, 4.384, 22.608], [8.456, 3.128, 24.191], [4.781, 0.654, 19.232], [10.206, 1.98, 24.615], [3.205, 7.228, 24.614], [4.956, 1.657, 22.801], [10.206, 7.232, 24.615], [8.475, 2.221, 19.714], [1.51, 5.64, 18.87], [8.548, 7.482, 15.654], [8.454, 9.633, 22.603], [10.387, 6.191, 14.413], [10.248, 0.314, 20.89], [1.597, 0.317, 19.01], [2.197, 2.759, 19.513], [8.456, 6.908, 22.799], [3.238, 5.404, 20.986], [4.09, 7.988, 19.498], [6.659, 1.511, 19.092], [3.142, 10.236, 21.055], [6.74, 0.408, 20.915], [0.059, 1.716, 19.408], [6.706, 0.543, 23.09], [10.38, 3.198, 20.78], [10.024, 2.0, 15.74], [10.205, 9.672, 24.557], [1.457, 8.379, 24.187], [4.956, 9.63, 22.606], [1.458, 1.66, 22.8], [8.206, 9.272, 20.32], [1.49, 4.411, 20.446], [4.957, 4.381, 22.605], [6.707, 1.979, 24.617], [6.707, 9.67, 24.562], [4.956, 8.376, 24.189], [8.675, 5.063, 18.785], [8.456, 1.66, 22.799], [3.206, 0.543, 23.091], [2.923, 7.064, 18.292], [1.456, 6.909, 22.798], [4.994, 9.528, 20.497], [10.205, 5.794, 23.091], [4.957, 3.128, 24.189], [5.093, 6.163, 14.574], [1.885, 1.948, 16.721], [9.571, 6.321, 15.726], [6.838, 5.598, 20.992], [2.846, 4.313, 11.728], [3.384, 7.987, 16.5], [1.026, 4.034, 15.735], [3.121, 5.454, 10.695], [4.761, 2.783, 17.745], [8.819, 4.966, 15.833], [4.12, 5.083, 14.524], [3.794, 10.423, 16.858], [4.294, 9.189, 16.136], [4.325, 9.554, 14.615], [0.648, 2.809, 16.503], [9.626, 9.146, 9.827], [8.227, 10.474, 15.899], [6.319, 4.646, 17.008], [3.973, 4.407, 16.038], [5.311, 8.219, 12.608], [4.359, 5.189, 18.422], [3.677, 6.586, 11.62], [8.121, 4.156, 17.28], [9.717, 0.602, 17.939], [0.933, 4.698, 14.033], [4.903, 4.236, 17.288]]}, "structure_after_r2SCAN": {"cell_angstrom": [10.5, 10.5, 30.0], "elements": "O O Si O O O O O O Si Si Si Si O O Si O Si O O O Si Si O O Si O O Si O O O O Si O Si Si O O Si O O O O O O O O Si O O O Si O O O O Si Si Si Si O Si Si O O O O O Si O O Hf O O Hf O Hf Hf O O O Hf Hf O O Hf O Hf O Hf O O O Hf O Hf O O O O O Hf O O O O O O O O O O O O O O O O Hf O O Hf Hf O O O Hf O O Hf Hf O O O Hf O O Hf Hf O Hf Hf Hf O O P O O O O P O O P O P O P O O O O O O O Ga O Ga P", "tags": "11001001010010001110111011101010100111100110100101100101011000010011101021212121212121112222221211111221222211121111211111121122221122221221212211111111111111111111111111", "positions_angstrom": [[0.57, 3.167, 12.813], [4.705, 8.274, 10.039], [0.344, 5.976, 6.309], [9.718, 9.804, 5.498], [4.777, 2.573, 10.932], [4.152, 6.838, 7.996], [7.251, 0.693, 5.382], [2.041, 5.691, 9.828], [0.529, 8.757, 7.617], [7.074, 0.178, 11.485], [0.458, 9.596, 8.989], [3.5, 6.407, 6.569], [5.128, 7.272, 11.257], [6.832, 5.11, 6.859], [0.654, 3.058, 8.041], [5.507, 4.121, 6.728], [6.843, 10.453, 9.878], [9.134, 0.796, 16.431], [6.407, 6.301, 11.14], [6.113, 8.684, 8.002], [1.542, 2.312, 10.452], [5.389, 3.559, 9.786], [9.365, 8.597, 11.349], [4.323, 5.068, 6.112], [0.305, 8.597, 12.138], [1.538, 9.582, 11.69], [4.768, 3.688, 13.456], [5.189, 3.599, 8.236], [0.421, 2.106, 9.318], [5.562, 2.706, 5.856], [8.894, 7.053, 11.322], [8.28, 10.356, 7.586], [7.68, 1.679, 11.77], [6.818, 10.139, 8.269], [4.544, 0.043, 5.466], [1.402, 2.026, 12.059], [3.924, 3.05, 12.213], [5.639, 0.109, 12.347], [0.872, 0.507, 12.138], [5.759, 1.071, 6.019], [3.595, 9.379, 7.616], [2.853, 5.227, 14.097], [7.97, 5.71, 9.215], [9.48, 6.137, 7.239], [2.919, 1.92, 12.713], [8.721, 3.647, 7.59], [3.735, 7.748, 5.607], [1.685, 9.381, 10.073], [0.486, 8.895, 5.982], [9.482, 2.387, 10.039], [8.167, 9.548, 11.95], [1.92, 6.02, 6.787], [4.563, 8.34, 8.42], [8.4, 4.431, 11.506], [1.916, 9.595, 5.538], [4.539, 4.94, 10.061], [0.292, 7.362, 5.413], [4.57, 9.479, 12.895], [7.942, 5.863, 10.821], [8.717, 0.44, 6.114], [3.476, 9.358, 5.988], [0.119, 4.393, 5.831], [10.071, 3.192, 6.825], [8.193, 2.93, 10.854], [9.642, 1.796, 6.112], [0.574, 0.648, 8.613], [3.045, 9.486, 12.318], [7.979, 1.907, 16.93], [6.957, 3.283, 9.867], [8.234, 5.179, 7.727], [7.459, 9.778, 18.304], [5.866, 0.78, 7.616], [6.93, 5.377, 22.846], [10.604, 6.247, 16.734], [5.182, 6.49, 22.555], [7.846, 8.518, 16.689], [6.929, 4.004, 24.318], [5.365, 4.463, 20.27], [1.683, 2.713, 23.946], [6.395, 2.904, 19.807], [3.432, 4.004, 24.317], [6.839, 7.933, 20.458], [8.682, 7.964, 23.942], [3.338, 1.005, 18.084], [1.684, 9.219, 22.359], [10.238, 7.89, 20.334], [8.706, 3.718, 20.281], [10.376, 5.241, 20.608], [3.43, 5.377, 22.844], [3.431, 9.254, 24.318], [10.432, 0.13, 22.842], [10.431, 4.007, 24.319], [3.432, 1.563, 24.373], [6.932, 6.813, 24.371], [1.497, 9.092, 20.238], [1.683, 3.968, 22.362], [10.356, 6.441, 18.836], [8.774, 7.651, 18.284], [5.878, 8.463, 16.293], [10.674, 2.821, 17.603], [1.606, 7.738, 18.692], [8.68, 3.968, 22.363], [8.682, 2.713, 23.946], [5.0, 0.329, 19.046], [10.432, 1.565, 24.37], [3.431, 6.813, 24.368], [5.182, 1.242, 22.556], [10.432, 6.816, 24.37], [8.677, 1.856, 19.475], [1.71, 5.256, 18.622], [8.66, 7.107, 15.448], [8.68, 9.218, 22.358], [10.555, 5.953, 14.212], [10.451, -0.081, 20.654], [1.788, -0.045, 18.799], [2.409, 2.404, 19.298], [8.681, 6.493, 22.554], [3.447, 5.024, 20.741], [4.309, 7.625, 19.241], [6.876, 1.152, 18.843], [3.364, 9.855, 20.809], [6.975, 0.026, 20.667], [0.243, 1.328, 19.177], [6.931, 0.128, 22.845], [10.582, 2.818, 20.534], [10.263, 1.611, 15.505], [10.431, 9.256, 24.312], [1.683, 7.963, 23.942], [5.181, 9.215, 22.361], [1.683, 1.245, 22.555], [8.422, 8.894, 20.072], [1.69, 4.04, 20.206], [5.182, 3.966, 22.36], [6.932, 1.563, 24.372], [6.932, 9.254, 24.317], [5.182, 7.961, 23.944], [8.886, 4.69, 18.534], [8.681, 1.244, 22.554], [3.431, 0.128, 22.846], [3.132, 6.666, 18.071], [1.681, 6.493, 22.553], [5.217, 9.154, 20.249], [10.431, 5.379, 22.846], [5.182, 2.712, 23.944], [5.296, 5.959, 14.451], [2.103, 1.589, 16.527], [9.724, 5.995, 15.51], [7.069, 5.205, 20.75], [2.889, 4.221, 11.7], [3.552, 7.597, 16.282], [1.252, 3.675, 15.535], [3.168, 5.379, 10.685], [4.947, 2.423, 17.483], [9.037, 4.606, 15.584], [4.303, 4.899, 14.403], [3.919, 9.994, 16.807], [4.424, 8.838, 15.98], [4.357, 9.376, 14.522], [0.866, 2.44, 16.28], [9.634, 9.153, 9.832], [8.447, 10.081, 15.648], [6.554, 4.257, 16.782], [4.183, 4.145, 15.863], [5.385, 8.146, 12.556], [4.611, 4.83, 18.222], [3.704, 6.521, 11.605], [8.361, 3.763, 17.027], [9.903, 0.212, 17.71], [1.134, 4.499, 13.906], [5.134, 3.883, 17.077]]}, "run_times": ["melt and quench of 2 cells with the learned potential PET-MAD, 64 runs (170 atoms): 2,056 to 5,456 s each on 4 vCPUs (AMD EPYC, Intel Xeon).", "r²SCAN relaxation, 127 runs (170 atoms): 117 to 1,226 s each on 16 vCPUs (AMD EPYC, Intel Xeon).", "HSE06 single point, 4 runs (170 atoms): 515 to 1,251 s each on 16 vCPUs (AMD EPYC, Intel Xeon)."]}